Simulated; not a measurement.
{"formula": "Sc6CoIn2", "space_group": "P-62m", "property": "relaxed structure and formation energy", "method": {"name": "r²SCAN", "program": "dft", "known_error": "On magnetic metals in our tests, it missed measured formation enthalpies by 0.08 eV per atom and volumes by 2% on average. Its competing phases and elements may have used any of our builds. Put on one zero, their energies agreed within 0.13 meV per atom in nine of ten, but about one magnetic run in fifty ended in another state."}, "notes": ["A learned potential took the relaxation's first steps, and DFT finished it. No distortion of lower symmetry was looked for, except any that an order of spins or orbitals brings, so the crystal may be unstable against one.", "The hull is built from a list of measured and predicted phases of these elements, in the same method. Most of those were relaxed by a learned potential and then loosely by DFT, which in a few left the potential's cell as it was.", "In our tests the cohesive energies of 22 transition metals missed by 0.4 eV per atom on average, and a compound carries its elements' errors in proportion.", "The states at the Fermi level are averaged over about 0.1 eV.", "A label such as Sc1 counts that element's sites, in the structure's order.", "The formation energy is relative to hcp Sc (ferromagnetic in r²SCAN, unlike the real metal; the moments lower that metal by about 40 meV per Sc atom), ferromagnetic fcc Co (lower in r²SCAN than its usual form) and tetragonal In.", "Our list of phases has no other structure of this formula, so none was compared.", "r²SCAN puts the magnetic metals Cr, Fe and Co too low in energy beside many of their compounds, so one that has been made can seem unstable, most of all where that element is among its competing phases. In our tests, the formation energies of CoSb, Co₂P, Zr₂Co, HfCo₂, FeGe, FeSi and Cr₃Si lay about 0.1 to 0.2 eV per atom above measured ones, but those of Pt's alloys with Cr or Fe (CrPt₃, FePt, FePt₃ and Fe₃Pt) lay about as far below.", "r²SCAN can give a metal moments that are too large, or that the real one lacks, and can choose the wrong order."], "values": {"formation_energy_eV_per_atom": -0.369, "energy_above_hull_meV_per_atom": 32, "cohesive_energy_eV_per_atom": 4.11, "band_gap_eV": 0.0, "states_at_fermi_level_per_eV_per_atom": 0.55, "unenhanced_sommerfeld_coefficient_mJ_per_K2_per_mol_of_atoms": 1.29, "density_g_per_cm3": 4.65, "volume_Å3_per_atom": 22.15, "magnetic_order": "ferromagnetic", "kind_of_order_is_decided_in_this_method": true, "net_moment_μB_per_formula_unit": 2.97, "dimensions_of_bonding": 3, "is_polar": false, "nearest_neighbours_Å": {"Sc–Co": 2.62, "Sc–In": 3.06}, "neighbours": {"Sc1": "4 In at 3.06 Å, 1 Co at 3.16 Å and 8 Sc (4 at 3.26, 2 at 3.46 and 2 at 3.49 Å)", "Sc2": "2 Co at 2.62 Å (83° apart), 2 In at 3.17 Å and 10 Sc at 3.26 to 3.49 Å", "Co": "9 Sc (6 at 2.62 and 3 at 3.16 Å)", "In": "9 Sc (6 at 3.06 and 3 at 3.17 Å) and 2 In at 3.46 Å"}, "shortest_distances_of_other_pairs_Å": {"Co–Co": 3.46}, "lowest_mixture_of_other_formulas": [{"formula": "Sc8CoIn3", "space_group": "P6_3mc", "share_of_atoms": 0.667, "formation_energy_eV_per_atom": -0.425, "structure_is_by_analogy": true}, {"formula": "Sc3In", "space_group": "P6_3/mmc", "share_of_atoms": 0.222, "formation_energy_eV_per_atom": -0.382, "structure_is_from": "the Materials Project"}, {"formula": "ScCo", "space_group": "Pm-3m", "share_of_atoms": 0.111, "formation_energy_eV_per_atom": -0.295, "structure_is_from": "the Materials Project"}], "energy_above_that_mixture_meV_per_atom": 32}, "structure": {"cell": {"a": 8.162, "c": 3.455}, "sites": [["Sc", "3f", 0.3875, 0, 0], ["Sc", "3g", 0.7589, 0, 0.5], ["Co", "1a", 0, 0, 0], ["In", "2d", "1/3", "2/3", 0.5]], "relaxed_in": "r²SCAN", "before_relaxation": {"source": "a calculated one from the Alexandria database", "space_group": "P-62m", "cell": {"a": 8.122, "c": 3.496}, "sites": [["Sc", "3f", 0.3832, 0, 0], ["Sc", "3g", 0.7636, 0, 0.5], ["Co", "1a", 0, 0, 0], ["In", "2d", "1/3", "2/3", 0.5]]}}, "run_times": {"relaxation_and_ground_state": ["The learned potential PET-OMat, first guess at the structure, which DFT may not use (9 atoms): 11 s on 4 vCPUs (AMD EPYC).", "r²SCAN single point, 8 runs (9 atoms): from 13 s (250 k-points, light settings) to 1.9 min (504 k-points, spin-polarised) on 4 vCPUs, summing to 6.7 min.", "r²SCAN single point, 9 runs (spin-polarised): from 28 s (18 atoms, 5×5×5 k-mesh, light settings) to 5.9 min (36 atoms, 144 k-points, light settings) on 16 vCPUs (AMD EPYC), summing to 19 min.", "r²SCAN relaxation, 5 runs (spin-polarised): from 47 s (9 atoms, 275 k-points, 11 steps) to 2.9 min (36 atoms, 48 k-points, 7 steps) on 16 vCPUs (AMD EPYC), summing to 8.8 min.", "r²SCAN single point (18 atoms, 180 k-points, spin-polarised, light settings): 1.9 min on 16 vCPUs (AMD EPYC).", "r²SCAN single point with band energies (9 atoms, 504 k-points, bands at 118 k-points, spin-polarised): 33 s on 16 vCPUs (AMD EPYC).", "Together these used 8.6 vCPU-hours."]}}